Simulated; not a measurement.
{"formula": "MgHgS2", "space_group": "R3m", "property": "lattice thermal conductivity", "of": {"temperature_K": 300}, "method": {"name": "the phonons' Boltzmann equation with three-phonon, four-phonon and isotope scattering, and wave-like tunnelling between branches, on forces from r²SCAN", "program": "The DFT code, phono3py 4.13 and FourPhonon 1.3, with our own scripts for the force constants", "known_error": "In our test of r²SCAN near 300 K on 7 crystals with such strongly damped phonons, it was typically a factor of 1.4 from the measured value, and mostly too low."}, "notes": ["Mg and Hg are ordered here on sites with like surroundings, over which a real sample may mix them at random. The conductivity is the ordered model's. Scattering by disorder is left out, so the disordered alloy's may be several times lower, above all where it mixes unlike masses.", "The conductivity is a mean over directions, for the perfect lattice as it is at 0 K, whether or not that survives to this temperature.", "The force constants were fitted to the forces in 150 randomly displaced supercells, with Born charges found by perturbation theory with r²SCAN.", "The strongest bonds set the cubic forces' share, which says little of a loosely held atom.", "The carriers' medians are weighted by the heat that each mode carries, and that of the free path needn't be the product of the other two. These medians follow whichever modes still carry the heat, so more scattering can raise them.", "The carriers' speed along a direction is only its part that way, and the figures that name no direction are of the mean.", "Branches are counted from the lowest at each wavevector.", "The phonons' mesh has 3,249 wavevectors, and a listed mode's share of the heat is that of all its equivalent wavevectors together. The modes nearest Γ also stand for the longer waves that the mesh misses, so their shares, and those of the lowest frequencies, depend on the mesh. The four-phonon rates are sampled at random, so the lifetime and share of a mode that is scattered mostly that way can be far off.", "Tunnelling between branches is in the conductivity, and is left out of the shares of the heat and of the medians.", "The grains' walls are taken to scatter every phonon. The values by axis within one grain have the bulk crystal's tunnelling.", "An element's sites are numbered in the order in which the structure lists them.", "Wavevectors q are in the reciprocal axes of the conventional cell.", "The values leave out spin–orbit coupling."], "caution": "Some of these results are doubtful; see the notes after them.", "structure": {"cell": {"a": 4.107, "c": 19.958}, "sites": [["Mg", "3a", 0, 0, 0], ["Hg", "3a", 0, 0, 0.4967], ["S", "3a", 0, 0, 0.3685], ["S", "3a", 0, 0, 0.8772]], "relaxed_in": "r²SCAN", "starting_structure": "a calculated one from the Alexandria database"}, "values": {"conductivity_W_per_m_K": 3.2, "conductivity_by_axis_W_per_m_K": {"a": 4.0, "b": 4.0, "c": 1.5}, "isotopically_pure_conductivity_W_per_m_K": 3.3, "conductivity_in_100_nm_grains_W_per_m_K": 2.5, "conductivity_by_axis_within_one_100_nm_grain_W_per_m_K": {"a": 3.4, "b": 3.4, "c": 0.83}, "frequency_below_which_heat_is_carried_in_100_nm_grains_cm-1": {"50%": 108, "90%": 157}, "percent_of_heat_by_the_lowest_three_branches_in_100_nm_grains": 21, "lattice_thermal_diffusivity_mm2_per_s": 2.1, "isochoric_heat_capacity_MJ_per_m3_K": 1.55, "heat_carriers": {"median_free_path_nm": 13, "median_speed_km_per_s": 2.8, "median_lifetime_ps": 4.2, "percent_of_heat_capacity_that_carries_half_the_heat": 3.4}, "heat_carriers_along_the_best_direction": {"median_speed_km_per_s": 2.4, "median_lifetime_ps": 4.0, "percent_of_heat_capacity_that_carries_half_the_heat": 2.3}, "heat_carriers_along_the_worst_direction": {"median_speed_km_per_s": 1.5, "median_lifetime_ps": 60, "percent_of_heat_capacity_that_carries_half_the_heat": 0.11}, "frequency_below_which_heat_is_carried_cm-1": {"50%": 101, "90%": 148}, "percent_of_heat_by_frequency_cm-1": {"0 to 25": 22, "25 to 50": 8, "50 to 75": 6, "75 to 100": 13, "100 to 125": 25, "125 to 150": 16, "150 to 175": 3, "175 to 200": 1, "200 to 225": 2, "over 225": 4}, "percent_of_heat_by_branch": {"1": 5, "2": 14, "3": 12, "4": 36, "5": 24, "6": 3, "7 to 12": 4}, "modes_that_carry_the_most_heat": [{"branch": 2, "at": "q = (1/19, 0, 0)", "equivalent_wavevectors": 6, "frequency_cm-1": 9, "speed_km_per_s": 2.1, "lifetime_ps": 200, "percent_of_heat": 3.9}, {"branch": 3, "at": "q = (1/19, 0, 0)", "equivalent_wavevectors": 6, "frequency_cm-1": 20, "speed_km_per_s": 3.6, "lifetime_ps": 54, "percent_of_heat": 3.0}, {"branch": 3, "at": "q = (0, 0, 1/3)", "equivalent_wavevectors": 2, "frequency_cm-1": 24, "speed_km_per_s": 4.2, "lifetime_ps": 62, "percent_of_heat": 2.0}, {"branch": 2, "at": "q = (0, 1/19, 1/3)", "equivalent_wavevectors": 6, "frequency_cm-1": 17, "speed_km_per_s": 2.3, "lifetime_ps": 89, "percent_of_heat": 2.0}, {"branch": 2, "at": "q = (1/19, 1/19, 1/3)", "equivalent_wavevectors": 12, "frequency_cm-1": 18, "speed_km_per_s": 1.6, "lifetime_ps": 67, "percent_of_heat": 1.2}, {"branch": 1, "at": "q = (1/19, 0, 0)", "equivalent_wavevectors": 6, "frequency_cm-1": 8, "speed_km_per_s": 1.6, "lifetime_ps": 92, "percent_of_heat": 1.1}, {"branch": 2, "at": "q = (2/19, 0, 0)", "equivalent_wavevectors": 6, "frequency_cm-1": 17, "speed_km_per_s": 1.9, "lifetime_ps": 90, "percent_of_heat": 1.1}, {"branch": 3, "at": "q = (1/19, 0, 1/3)", "equivalent_wavevectors": 6, "frequency_cm-1": 27, "speed_km_per_s": 3.3, "lifetime_ps": 20, "percent_of_heat": 0.9}], "heat_capacity_weighted_anharmonic_linewidth_percent_of_frequency": 4.1, "that_linewidth_without_four_phonon_scattering_percent": 2.6, "cubic_forces_at_classical_thermal_displacements_percent_of_harmonic": 26, "four_phonon_percent_of_heat_carrying_phonons_scattering": 31, "tunnelling_percent_of_conductivity": 3}, "ground_state": {"method": "r²SCAN", "program": "dft", "energy_above_hull_meV_per_atom": 40, "magnetic_order": "none"}, "notes_on_the_results": {"notes": ["The conductivity would be 60% higher without four-phonon scattering, and 2% lower in the relaxation-time approximation.", "Our own correction for the longest sound waves, which phono3py's mesh samples poorly, gives 6% of the conductivity.", "Tunnelling isn't calculated again for the mean values without four-phonon scattering, with one isotope of each element and in grains, but is held at 0.10 W/(m K).", "By the fitted force constants, the lowest optical mode at Γ is 44 cm⁻¹, moving the atoms mostly perpendicular to c, with 44% of its kinetic energy on S (44% on S1), 34% on Mg and 22% on Hg; and the lowest mode of the waves that double the cell, at q = (0, 1/2, 1), is 21 cm⁻¹, moving the atoms mostly perpendicular to c, with 93% of its kinetic energy on Hg. Under 40 cm⁻¹ the fit can be off by tens of cm⁻¹, and can hide a weak instability.", "At 300 K its phonons are strongly damped. Heat then also shifts their frequencies, which is left out, and can change the value by a third or more.", "A separate calculation of its harmonic spectrum, by frozen waves, found no imaginary mode at its own wavevectors.", "The remaining notes are on the crystal's structure and ground state.", "Another structure of this formula, one from Alexandria in space group Pna2_1, lies 5 meV per atom below the crystal.", "Without spin–orbit coupling, a narrow gap in r²SCAN of a compound of Sb, Te, Hg or Tl can be too wide as well as too narrow."]}, "run_times": {"this_property": ["Drawing of randomly displaced supercells: 1 s on 4 vCPUs (AMD EPYC).", "r²SCAN single point, 20 runs: from 8 s (28 atoms, 16 k-points) to 19 s (32 atoms, 24 k-points) on 16 vCPUs (AMD EPYC), summing to 3.9 min.", "r²SCAN single point, 134 runs: from 8 s (16 atoms, 2×2×2 k-mesh) to 59 s (28 atoms, 12 k-points) on 4 vCPUs (AMD EPYC), summing to 43 min.", "r²SCAN DFPT permittivity and Born charges with their ground state (4 atoms, 256 k-points, 864-point k-mesh for the density and further k-points of its own for the field's response): 86 s on 4 vCPUs (AMD EPYC).", "phono3py and FourPhonon, phonon Boltzmann transport with three-phonon scattering and randomly sampled four-phonon processes, after a fit of force constants to given forces (4 atoms, 3,249 three-phonon q-points): 2.4 min on 16 vCPUs (AMD EPYC).", "Together these used 4.6 vCPU-hours."]}}